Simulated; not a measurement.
{"formula": "TiCoSn", "space_group": "F-43m", "property": "relaxed structure and ground state", "method": {"name": "vdW-DF-cx", "program": "VASP 6.6.1", "in_general": "The crystal is relaxed with density functional theory in VASP, a plane-wave PAW code, using vdW-DF-cx, a nonlocal van der Waals functional, with spin. DFT starts from a learned potential's guess (PET-MAD or PET-OMat) where that lies near the starting structure, and from the starting structure too where the guess goes far. A few collinear magnetic orders are tried wherever a moment survives, and the relaxation keeps the starting symmetry unless such an order lowers it. All this is at 0 K, for perfectly ordered crystals, without zero-point energy, spin–orbit coupling or a Hubbard U. VASP gives the energies, forces and stresses, and our own optimiser moves the atoms and the cell, with the stress corrected for the finite cutoff."}, "structure": {"cell": {"a": 5.88}, "sites": [["Ti", "4a", 0, 0, 0], ["Co", "4c", 0.25, 0.25, 0.25], ["Sn", "4b", 0.5, 0.5, 0.5]], "relaxed_in": "vdW-DF-cx", "starting_structure": "a calculated one from the Materials Project", "before_relaxation": {"space_group": "F-43m", "cell": {"a": 5.951}, "sites": [["Ti", "4a", 0, 0, 0], ["Co", "4c", 0.25, 0.25, 0.25], ["Sn", "4b", 0.5, 0.5, 0.5]]}}, "values": {"volume_Å3_per_atom": 16.94, "density_g_per_cm3": 7.37, "formation_energy_eV_per_atom": -0.342, "band_gap_eV": 0.0, "magnetic_order": "none"}, "notes_on_the_results": {"notes": ["Relaxed TiCoSn: space group F-43m, 3 atoms in the primitive cell, 16.94 Å³ per atom, 7.37 g/cm³", "Neighbours: Ti has 4 Co at 2.55 Å and 6 Sn at 2.94 Å. Co has 4 Sn at 2.55 Å and 4 Ti at 2.55 Å. Sn has 4 Co at 2.55 Å and 6 Ti at 2.94 Å.", "Formation energy: −0.342 eV per atom, from ω-Ti (space group P6/mmm; vdW-DF-cx puts this form 14 meV per atom lower than hcp Ti), ferromagnetic hcp Co (space group P6_3/mmc) and white Sn (space group I4_1/amd; vdW-DF-cx puts this form 56 meV per atom lower than grey Sn).", "Magnetism: no moments.", "This is the lowest state found from six collinear starts. On the structure relaxed from parallel spins, rougher runs with fewer k-points give the states these energies in meV per Ti or Co atom: parallel (0.2 μB on Ti and 0.3 μB on Co), −2.1; no moments, 0. With each relaxed and with the full k-points, none of them keeps its moments.", "Band gap (vdW-DF-cx): none, so it is a metal. The density of states at the Fermi level, averaged over about 0.1 eV, is 2.15 per eV per atom."]}, "run_times": {"this_calculation": ["The learned potential PET-OMat, first guess at the structure, which DFT may not use (3 atoms): 9 s on 4 vCPUs (AMD EPYC).", "VASP, vdW-DF-cx single point, 12 runs (light settings): from 19 s (3 atoms, 432 k-points) to 3.5 min (6 atoms, 216 k-points, spin-polarised) on 16 vCPUs, summing to 14 min.", "The learned potential PET-OMat, finite-difference Hessian to precondition DFT's relaxation, 6 runs (3 atoms): 8 to 11 s each on 4 vCPUs (AMD EPYC), summing to 57 s.", "VASP, vdW-DF-cx relaxation, 6 runs (3 atoms): from 1.7 min (13×13×13 k-mesh, 3 steps) to 6.6 min (13×13×13 k-mesh, spin-polarised, 4 steps) on 16 vCPUs, summing to 23 min.", "VASP, vdW-DF-cx single point with band energies (3 atoms, 1,024 k-points, bands at 96 k-points): 45 s on 16 vCPUs (AMD EPYC).", "Together these used 10 vCPU-hours."]}}